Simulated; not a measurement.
{"material": "amorphous SiO₂/largely crystalline HfO₂ with an oxide layer of 50% B and 50% Ca, at 10.9×10¹⁴ cations/cm²", "family": "thinner and thicker dipole layers between amorphous silica and largely crystalline hafnia", "design": {"dopant": "B", "codopant": "Ca", "share": 50, "cations": 12}, "added_cations_1e14_per_cm2": {"B": 5.44, "Ca": 5.44}, "method": "Learned potentials made this structure. NEP89 quenched the two films, and PET-MAD relaxed them, and then, with every mass set to 25 u, melted the middle of the stack at 5000 K, held it at 3200 K for 4.5 ps, cooled it to 1400 K in 9 ps and then to 100 K, and relaxed it. r²SCAN at 500 eV (PAW, Γ point, dipole correction) then relaxed it for up to 12 steps, towards 0.12 eV/Å. Atoms tagged 0 stayed where the potentials put them, and those tagged 2 moved as one body. The undoped stacks' and crystalline oxides' values were calculated beforehand in the DFT code, with the same PAW files. A threshold shift is the vacuum step of a blank, which is the same stack with a layer of HfO₂, less this stack's. The blank's layer has as many cations as this one. What HSE06 adds to the blank is taken from a blank with eight. No cell was tested for whether bonds still join the silica to the hafnia.", "check_against_measurements": "At this dose the method failed its check. With La, Al and Y, mean shifts from the blank were 0.37 V off, where predicting no shift gives 0.29, though the three came out in the measured order. From the stack with no layer, which wasn't the check's zero, they were 0.20 V off. The measured values were interpolated or scaled from other doses, and the other elements and quantities are unchecked at this one. No measured shift was compared for B. No measured shift was compared for Ca.", "limits": "There is no silicon channel, gate metal or fixed charge, and the layer was put at the interface by hand. The potentials have no explicit long-range electrostatics. PET-MAD's energies favour large dipoles more than r²SCAN's do, so it probably exaggerates differences between layers. The slab's free faces can set its gap. The melt's height is fixed by an assumed volume for each oxide, which the added thickness mostly repeats.", "note": "This is one small glass. Its step scatters from glass to glass by 0.6 to 1.2 V, depending on the layer, so only the mean of many is a prediction. A state's shares are as the DFT code divides it among the atoms, and another division would give other shares.", "zero_of_the_shifts": "The blank only adds HfO₂ to HfO₂, which should shift nothing, yet its vacuum step lies 0.41 ± 0.05 V from that of the stack with no layer, for an unknown cause. So the zero of these shifts is unsure by about that much, and those from the blank were mostly more negative than the measured ones.", "threshold_shift_of_all_cells_V": {"mean": -0.853, "standard_error": 0.074, "cells": 128, "mean_from_the_stack_with_no_layer": -0.443}, "r2SCAN": {"vacuum_step_hafnia_less_silica_eV": -1.299, "slab_gap_eV": 4.051, "highest_filled_state_shares": {"O": 0.94, "Si": 0.0, "Hf": 0.01, "Ca": 0.02, "B": 0.03}, "lowest_empty_state_shares": {"O": 0.39, "Si": 0.0, "Hf": 0.61, "Ca": 0.0, "B": 0.0}, "threshold_shift_V": -0.374, "largest_force_left_eV_per_angstrom": 0.095, "dopants": {"B": {"effective_coordination_number": 2.97, "oxygen_bond_angstrom": 1.372, "share_of_its_oxygens_on_Si": 0.19, "share_of_its_oxygens_on_Hf": 0.44}, "Ca": {"effective_coordination_number": 5.12, "oxygen_bond_angstrom": 2.364, "share_of_its_oxygens_on_Si": 0.61, "share_of_its_oxygens_on_Hf": 0.39}}, "Si_O_Si_bridges": 40, "oxygens_on_one_Si": 16, "O_O_bonds": 0}, "structure_from_the_learned_potentials": {"cell_angstrom": [10.5, 10.5, 30.0], "elements": "O O O O O Si Si O Si Si Si Si O O O O O O Si O O O Si O Si Si O Si Si O O O O O O Si O O O O Si O O O O Si Si Si O O O Si Si Si O O O O O O O Si O O O Si O O Si Si O O Hf O O O Hf Hf O O O O Hf O O Hf O O Hf O Hf O O O Hf O O O O O Hf Hf O O O O O O O Hf O O O O O O O Hf Hf Hf Hf O O O O O Hf O O Hf Hf O O Hf Hf O O Hf Hf O Hf Hf O O O O O Ca Ca B O Ca B O O O O O O B B Ca O Ca B O O Ca B O O", "tags": "000111011101001011000011101100111010001100010100101011000010011110001111122112112121112111222211122221122222211211121122211122222212112112111221111111111111111111111111111", "positions_angstrom": [[0.65, 7.372, 8.81], [7.923, 1.244, 9.038], [8.606, 9.774, 6.025], [1.319, 10.064, 14.641], [0.495, 9.095, 10.753], [7.704, 6.834, 10.205], [7.054, 9.508, 6.468], [6.363, 7.122, 11.058], [8.597, 2.669, 9.319], [3.074, 6.524, 17.758], [3.577, 5.791, 7.4], [6.2, 7.67, 12.593], [9.646, 9.429, 8.333], [1.666, 3.479, 5.473], [8.795, 8.001, 10.244], [0.365, 2.667, 7.571], [0.364, 6.354, 13.463], [3.231, 7.406, 10.638], [6.63, 6.561, 7.203], [2.725, 1.775, 7.095], [2.504, 6.864, 6.801], [7.392, 6.573, 8.648], [2.895, 3.566, 11.821], [2.197, 2.692, 10.632], [8.356, 4.249, 11.83], [6.426, 0.661, 8.776], [5.772, 0.443, 10.229], [0.673, 5.213, 12.412], [10.016, 9.482, 6.765], [9.395, 3.806, 5.701], [1.805, 4.097, 12.927], [1.205, 5.711, 10.954], [6.528, 9.266, 12.355], [0.58, 0.2, 6.582], [7.884, 3.218, 10.673], [1.262, 1.297, 7.585], [8.175, 3.65, 8.014], [7.003, 2.709, 5.774], [9.963, 4.106, 12.216], [3.952, 3.036, 17.428], [0.353, 3.848, 6.425], [1.536, 0.612, 9.013], [5.041, 6.431, 7.492], [5.533, 1.065, 12.805], [3.737, 4.37, 6.654], [3.457, 8.221, 12.018], [5.783, 1.675, 6.084], [3.136, 2.977, 6.089], [7.619, 4.114, 13.227], [4.432, 2.27, 5.356], [4.038, 9.681, 11.595], [7.929, 3.869, 6.427], [2.711, 5.912, 10.356], [1.005, 1.598, 10.33], [6.676, 9.743, 8.041], [6.801, 7.912, 6.298], [5.627, 1.62, 7.718], [6.175, 0.134, 5.642], [5.373, 8.898, 18.619], [0.434, 5.36, 7.041], [0.163, 8.031, 6.348], [10.174, 8.475, 9.543], [10.115, 2.324, 9.865], [8.405, 5.653, 11.036], [9.422, 9.404, 13.566], [0.928, 6.899, 7.254], [2.892, 5.455, 8.832], [7.207, 5.324, 6.316], [5.52, 10.338, 11.702], [2.447, 0.647, 15.099], [3.624, 4.86, 11.203], [2.148, 8.329, 12.923], [10.086, 2.617, 19.311], [1.542, 0.131, 22.631], [10.286, 8.236, 24.641], [6.733, 6.313, 20.672], [6.95, 7.74, 18.802], [3.289, 1.548, 23.114], [8.598, 1.084, 18.984], [10.365, 1.317, 20.951], [6.79, 0.178, 24.586], [3.063, 4.134, 20.515], [10.287, 6.796, 23.117], [8.634, 9.837, 15.806], [3.473, 0.053, 16.208], [8.696, 5.344, 20.506], [5.038, 7.911, 22.827], [1.502, 2.904, 18.789], [1.718, 10.282, 20.579], [7.169, 9.056, 20.453], [5.038, 9.384, 24.216], [8.549, 5.382, 22.631], [3.288, 0.178, 24.587], [8.535, 7.908, 22.829], [3.371, 2.466, 19.365], [3.15, 1.359, 21.063], [8.14, 3.536, 19.785], [6.784, 8.237, 24.644], [5.038, 2.662, 22.824], [6.79, 5.427, 24.586], [5.039, 4.134, 24.214], [1.518, 5.497, 20.477], [3.102, 5.997, 16.209], [10.291, 5.427, 24.591], [3.289, 5.429, 24.589], [3.289, 8.238, 24.642], [8.55, 0.131, 22.631], [1.541, 5.381, 22.632], [10.291, 0.176, 24.589], [0.626, 9.652, 12.644], [10.425, 4.177, 20.523], [8.539, 2.66, 22.829], [4.426, 6.179, 18.63], [10.486, 9.311, 20.295], [2.196, 0.484, 18.764], [1.538, 7.909, 22.83], [6.757, 1.132, 20.971], [3.634, 9.822, 18.018], [3.287, 6.799, 23.116], [6.786, 6.798, 23.117], [1.539, 9.384, 24.216], [5.354, 3.502, 19.788], [4.939, 0.878, 19.068], [4.041, 2.809, 12.634], [5.043, 0.135, 22.631], [10.29, 2.987, 24.638], [8.539, 9.382, 24.216], [6.787, 2.988, 24.64], [1.541, 2.659, 22.827], [1.541, 4.133, 24.216], [8.837, 10.313, 20.514], [3.291, 2.987, 24.64], [6.684, 6.5, 17.068], [4.76, 5.335, 20.441], [6.788, 1.55, 23.116], [10.261, 6.591, 20.989], [3.457, 9.303, 20.361], [8.542, 4.133, 24.216], [5.342, 10.073, 20.575], [3.218, 6.585, 21.053], [6.758, 2.194, 19.141], [10.29, 1.546, 23.114], [5.04, 5.384, 22.63], [1.793, 5.827, 18.503], [9.728, 7.704, 16.079], [3.393, 0.807, 13.755], [5.229, 3.654, 15.473], [1.39, 7.682, 15.265], [1.82, 3.835, 16.695], [4.266, 1.568, 13.105], [8.33, 8.685, 17.819], [8.882, 6.194, 14.505], [9.458, 4.132, 16.423], [0.772, 0.998, 11.84], [4.592, 7.49, 12.947], [6.903, 6.964, 13.818], [6.302, 2.462, 17.19], [10.226, 4.278, 15.332], [8.812, 1.121, 14.269], [8.941, 8.705, 16.55], [5.13, 3.064, 16.704], [5.262, 5.87, 15.222], [8.238, 4.869, 16.412], [0.093, 2.493, 13.911], [7.778, 5.748, 17.358], [8.388, 6.004, 18.576], [2.729, 8.115, 17.572], [6.927, 2.407, 14.501], [8.96, 10.291, 14.544], [9.787, 3.373, 17.465], [1.747, 2.047, 15.388]]}, "structure_after_r2SCAN": {"cell_angstrom": [10.5, 10.5, 30.0], "elements": "O O O O O Si Si O Si Si Si Si O O O O O O Si O O O Si O Si Si O Si Si O O O O O O Si O O O O Si O O O O Si Si Si O O O Si Si Si O O O O O O O Si O O O Si O O Si Si O O Hf O O O Hf Hf O O O O Hf O O Hf O O Hf O Hf O O O Hf O O O O O Hf Hf O O O O O O O Hf O O O O O O O Hf Hf Hf Hf O O O O O Hf O O Hf Hf O O Hf Hf O O Hf Hf O Hf Hf O O O O O Ca Ca B O Ca B O O O O O O B B Ca O Ca B O O Ca B O O", "tags": "000111011101001011000011101100111010001100010100101011000010011110001111122112112121112111222211122221122222211211121122211122222212112112111221111111111111111111111111111", "positions_angstrom": [[0.65, 7.372, 8.81], [7.923, 1.244, 9.038], [8.606, 9.774, 6.025], [1.155, 10.138, 14.511], [0.496, 9.13, 10.693], [7.645, 6.864, 10.199], [7.054, 9.508, 6.468], [6.258, 7.302, 10.894], [8.577, 2.676, 9.307], [3.049, 6.512, 17.393], [3.577, 5.791, 7.4], [6.117, 7.722, 12.467], [9.646, 9.429, 8.333], [1.666, 3.479, 5.473], [8.825, 7.942, 10.257], [0.365, 2.667, 7.571], [0.371, 6.358, 13.397], [3.11, 7.479, 10.564], [6.63, 6.561, 7.203], [2.725, 1.775, 7.095], [2.504, 6.864, 6.801], [7.392, 6.573, 8.648], [2.861, 3.606, 11.724], [2.151, 2.731, 10.552], [8.25, 4.229, 11.83], [6.426, 0.661, 8.776], [5.776, 0.502, 10.24], [0.628, 5.198, 12.356], [10.016, 9.482, 6.765], [9.395, 3.806, 5.701], [1.754, 4.065, 12.852], [1.129, 5.702, 10.889], [6.483, 9.316, 12.364], [0.58, 0.2, 6.582], [7.835, 3.235, 10.631], [1.262, 1.297, 7.585], [8.175, 3.65, 8.014], [7.003, 2.709, 5.774], [9.877, 4.15, 12.161], [3.738, 3.008, 17.086], [0.353, 3.848, 6.425], [1.536, 0.612, 9.013], [5.041, 6.431, 7.492], [5.422, 1.037, 12.861], [3.737, 4.37, 6.654], [3.372, 8.289, 11.939], [5.783, 1.675, 6.084], [3.136, 2.977, 6.089], [7.555, 3.958, 13.223], [4.432, 2.27, 5.356], [4.006, 9.72, 11.515], [7.929, 3.869, 6.427], [2.636, 5.968, 10.322], [0.97, 1.618, 10.298], [6.676, 9.743, 8.041], [6.801, 7.912, 6.298], [5.627, 1.62, 7.718], [6.175, 0.134, 5.642], [5.15, 8.898, 18.185], [0.434, 5.36, 7.041], [0.163, 8.031, 6.348], [10.166, 8.464, 9.526], [10.092, 2.36, 9.839], [8.173, 5.686, 11.149], [9.335, 9.145, 13.517], [0.928, 6.899, 7.254], [2.892, 5.455, 8.832], [7.207, 5.324, 6.316], [5.476, 10.378, 11.693], [2.305, 0.736, 14.858], [3.559, 4.966, 11.211], [2.077, 8.424, 12.854], [9.823, 2.454, 18.869], [1.279, -0.044, 22.195], [10.023, 8.062, 24.205], [6.475, 6.182, 20.321], [6.544, 7.555, 18.474], [3.026, 1.373, 22.678], [8.307, 0.921, 18.566], [10.107, 1.134, 20.488], [6.528, 0.003, 24.15], [2.849, 3.985, 20.17], [10.024, 6.622, 22.681], [8.375, 9.712, 15.667], [3.418, 0.12, 15.853], [8.457, 5.19, 20.098], [4.775, 7.736, 22.391], [1.231, 2.948, 18.369], [1.416, 10.165, 20.132], [6.816, 8.894, 20.127], [4.776, 9.209, 23.78], [8.287, 5.208, 22.196], [3.026, 0.004, 24.151], [8.272, 7.734, 22.394], [3.083, 2.373, 18.959], [2.895, 1.216, 20.635], [7.903, 3.377, 19.401], [6.522, 8.062, 24.208], [4.775, 2.488, 22.388], [6.527, 5.252, 24.15], [4.776, 3.959, 23.778], [1.282, 5.298, 20.029], [3.125, 5.944, 15.872], [10.028, 5.253, 24.155], [3.026, 5.254, 24.153], [3.026, 8.064, 24.206], [8.287, -0.044, 22.196], [1.278, 5.206, 22.196], [10.028, 0.002, 24.153], [0.488, 9.673, 12.577], [10.156, 4.018, 20.086], [8.276, 2.485, 22.393], [4.41, 6.265, 18.311], [10.226, 9.147, 19.836], [1.889, 0.442, 18.332], [1.275, 7.734, 22.394], [6.481, 0.999, 20.541], [3.417, 9.816, 17.634], [3.024, 6.624, 22.68], [6.523, 6.623, 22.681], [1.276, 9.209, 23.78], [5.128, 3.408, 19.379], [4.653, 0.819, 18.654], [4.11, 2.857, 12.375], [4.78, -0.04, 22.195], [10.028, 2.812, 24.202], [8.276, 9.208, 23.78], [6.524, 2.813, 24.204], [1.278, 2.485, 22.391], [1.278, 3.958, 23.78], [8.54, 10.09, 20.024], [3.028, 2.812, 24.205], [6.495, 6.483, 16.598], [4.533, 5.196, 20.083], [6.525, 1.375, 22.68], [10.03, 6.419, 20.546], [3.169, 9.204, 19.87], [8.279, 3.958, 23.78], [5.053, 9.977, 20.163], [2.956, 6.43, 20.622], [6.508, 2.078, 18.743], [10.027, 1.372, 22.678], [4.777, 5.209, 22.194], [1.786, 5.76, 18.112], [9.601, 7.677, 16.035], [3.112, 0.999, 13.448], [4.963, 3.491, 15.071], [1.266, 7.752, 15.129], [1.752, 3.968, 16.305], [4.172, 1.65, 12.96], [8.08, 8.583, 17.72], [8.833, 6.308, 14.342], [9.223, 4.02, 16.115], [0.667, 1.029, 11.793], [4.514, 7.527, 12.839], [6.84, 6.891, 13.585], [6.053, 2.34, 16.784], [10.147, 4.32, 15.19], [8.742, 0.914, 14.057], [8.73, 8.623, 16.47], [4.877, 2.96, 16.318], [5.161, 5.704, 14.744], [8.021, 4.79, 16.039], [-0.095, 2.446, 13.775], [7.53, 5.681, 16.954], [8.064, 5.864, 18.208], [2.594, 8.067, 17.14], [6.862, 2.234, 14.498], [8.815, 10.1, 14.411], [9.3, 3.026, 17.004], [1.564, 2.086, 15.221]]}, "run_times": ["melt and quench of 2 cells with the learned potential PET-MAD, 64 runs (171 atoms): 2,069 to 6,524 s each on 4 vCPUs (AMD EPYC, Intel Xeon).", "r²SCAN relaxation, 128 runs (171 atoms): 123 to 849 s each on 16 vCPUs (AMD EPYC, Intel Xeon).", "HSE06 single point, 4 runs (171 atoms): 473 to 707 s each on 16 vCPUs (AMD EPYC)."]}